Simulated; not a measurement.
{"formula": "ZnMnTi(PO4)3", "space_group": "Cc", "property": "Bader charges", "method": {"name": "r²SCAN+U (U = 1.7 eV on Mn and 1.4 eV on Ti), with Bader's analysis of the density", "program": "our DFT code", "known_error": "In our tests on over 100 crystals, our DFT code's and VASP's mean charges of an element differed by 0.01 e in the median, and by about 0.3 e at most, in perchlorates, where our DFT code's match a calculation with all the electrons."}, "notes": ["Sites are numbered by element in the order of the structure's list, and are given only where an element's atoms differ by 0.05 e or more.", "A Bader charge is not an oxidation state: in a salt it's usually smaller, and in an alloy it also counts how the atoms share the space.", "Our own script averages the atoms' charges, and gives any maximum of the density on a bond between two like atoms of a non-metal or metalloid to those atoms.", "The remaining notes are on the crystal's structure and ground state.", "In our tests on oxides, the gap in r²SCAN with a U missed measured ones by 0.5 eV on average, and was about as often too wide as too narrow.", "r²SCAN+U can choose the wrong magnetic order, or give one to a crystal that really has none.", "With a U, an order of the d orbitals can distort a crystal far more than it really does."], "structure": {"cell": {"a": 14.432, "b": 8.515, "c": 8.566, "beta": 124.59}, "sites": [["Zn", "4a", 0, 0.246, 0], ["Mn", "4a", 0.1405, 0.2543, 0.8564], ["Ti", "4a", 0.353, 0.2483, 0.6438], ["P", "4a", 0.0976, 0.3998, 0.4505], ["P", "4a", 0.2447, 0.041, 0.2562], ["P", "4a", 0.3948, 0.3976, 0.0425], ["O", "4a", 0.0118, 0.325, 0.2536], ["O", "4a", 0.0811, 0.3507, 0.5998], ["O", "4a", 0.0814, 0.4192, 0.9315], ["O", "4a", 0.1517, 0.1439, 0.1003], ["O", "4a", 0.1947, 0.0631, 0.8332], ["O", "4a", 0.2135, 0.3492, 0.4978], ["O", "4a", 0.2827, 0.3543, 0.0057], ["O", "4a", 0.303, 0.0622, 0.6868], ["O", "4a", 0.3399, 0.146, 0.4148], ["O", "4a", 0.4021, 0.3436, 0.8778], ["O", "4a", 0.4128, 0.4218, 0.5545], ["O", "4a", 0.4846, 0.326, 0.2368]], "relaxed_in": "r²SCAN+U (U = 1.7 eV on Mn and 1.4 eV on Ti)", "starting_structure": "a calculated one from the Materials Project"}, "values": {"mean_charges_e": {"Zn": 1.48, "Mn": 1.98, "Ti": 2.48, "P": 3.9, "O": -1.47}, "charges_of_unlike_sites_e": {"O1": -1.48, "O2": -1.53, "O3": -1.45, "O4": -1.51, "O5": -1.48, "O6": -1.43, "O7": -1.48, "O8": -1.42, "O9": -1.48, "O10": -1.44, "O11": -1.48, "O12": -1.47}, "mean_basin_volumes_Å3": {"Zn": 10.2, "Mn": 7.6, "Ti": 6.8, "P": 2.8, "O": 15.1}}, "ground_state": {"method": "r²SCAN+U", "program": "our DFT code", "energy_above_hull_meV_per_atom": 31, "magnetic_order": "ferromagnetic"}, "notes_on_the_results": {"notes": ["The remaining notes are on the crystal's structure and ground state.", "The crystal's relaxation began in space group R3c with 36 atoms in the primitive cell, and didn't keep that symmetry.", "The gap depends on the magnetic order: on the k-points of the final runs in r²SCAN+U, an order with opposed spins at +4.3 meV per Mn has a gap about 0.4 eV wider than the given order's."]}, "run_times": {"this_property": ["Our DFT code, r²SCAN+U single point with Bader charges (36 atoms, 128 k-points, spin-polarised): 2.7 min on 16 vCPUs (AMD EPYC)."]}}